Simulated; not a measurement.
{"material": "amorphous SiO₂/largely crystalline HfO₂ with an oxide layer of 75% Ba and 25% La", "family": "dipole layers between amorphous silica and largely crystalline hafnia", "design": {"dopant": "Ba", "codopant": "La", "share": 25}, "added_cations_1e14_per_cm2": {"Ba": 5.44, "La": 1.81}, "method": "Learned potentials made this structure. NEP89 quenched the two films, and PET-MAD relaxed them, and then, with every mass set to 25 u, melted the middle of the stack at 5000 K, held it at 3200 K for 4.5 ps, cooled it to 1400 K in 9 ps and then to 100 K, and relaxed it. r²SCAN at 500 eV (PAW, Γ point, dipole correction) then relaxed it for up to 12 steps, towards 0.12 eV/Å. Atoms tagged 0 stayed where the potentials put them, and those tagged 2 moved as one body. The undoped stacks' and crystalline oxides' values were calculated beforehand in the DFT code, with the same PAW files. A threshold shift is the vacuum step of a blank, which is the same stack with a layer of HfO₂, less this stack's.", "check_against_measurements": "This method missed its check: for six elements, differences between mean shifts were 0.32 V off, where 0.25 was allowed and predicting no change gives 0.44. That supports a large change's direction, and not its size. The other quantities are unchecked. No measured shift was compared for Ba.", "limits": "There is no silicon channel, gate metal or fixed charge, and the layer was put at the interface by hand. The potentials have no explicit long-range electrostatics. PET-MAD's energies favour large dipoles more than r²SCAN's do, so it probably exaggerates differences between layers. The slab's free faces can set its gap. The melt's height is fixed by an assumed volume for each oxide, which the added thickness mostly repeats.", "note": "This is one small glass. Its step scatters from glass to glass by 0.6 to 1.2 V, depending on the layer, so only the mean of many is a prediction. A state's shares are as the DFT code divides it among the atoms, and another division would give other shares.", "zero_of_the_shifts": "The blank only adds HfO₂ to HfO₂, which should shift nothing, yet its vacuum step lies 0.26 ± 0.05 V from that of the stack with no layer, for an unknown cause. So the zero of these shifts is unsure by about that much, and those from the blank were mostly more negative than the measured ones.", "threshold_shift_of_all_cells_V": {"mean": -1.266, "standard_error": 0.076, "cells": 128, "mean_from_the_stack_with_no_layer": -1.001}, "r2SCAN": {"vacuum_step_hafnia_less_silica_eV": -0.553, "slab_gap_eV": 4.226, "highest_filled_state_shares": {"Si": 0.0, "O": 0.95, "Hf": 0.05, "La": 0.0, "Ba": 0.0}, "lowest_empty_state_shares": {"Si": 0.06, "O": 0.55, "Hf": 0.24, "La": 0.05, "Ba": 0.1}, "threshold_shift_V": -0.927, "largest_force_left_eV_per_angstrom": 0.096, "dopants": {"Ba": {"effective_coordination_number": 6.37, "oxygen_bond_angstrom": 2.725, "share_of_its_oxygens_on_Si": 0.6, "share_of_its_oxygens_on_Hf": 0.52}, "La": {"effective_coordination_number": 5.81, "oxygen_bond_angstrom": 2.425, "share_of_its_oxygens_on_Si": 0.25, "share_of_its_oxygens_on_Hf": 0.92}}, "Si_O_Si_bridges": 42, "oxygens_on_one_Si": 12, "O_O_bonds": 0}, "structure_from_the_learned_potentials": {"cell_angstrom": [10.5, 10.5, 29.0], "elements": "Si O Si O O O O O O Si O O Si O O O Si O O O Si O O O Si O O O O O Si O Si Si Si Si Si Si O O O O O Si Si O O O Si O O Si O Si Si O O Si O Si O O O O Si O O O O O Si O O Hf O O O O O O O O Hf Hf O Hf O O Hf O O O O O O O O O Hf Hf Hf Hf Hf Hf Hf O Hf O O O O O Hf Hf Hf Hf O O O Hf O O O Hf O O O Hf O O O O O Hf Hf O O O O Hf O Hf O O O O O La O O Ba Ba Ba O La O O O Ba Ba Ba", "tags": "00101001100001000111111100000101000011100011011011010110011001000110111021122122111211212121211222121211122111121121221122221122221212211212122111111111111111111", "positions_angstrom": [[4.132, 8.754, 5.842], [2.688, 8.373, 5.14], [1.887, 10.338, 11.852], [7.721, 10.191, 6.204], [9.473, 8.185, 15.405], [3.812, 10.216, 6.45], [1.936, 1.716, 5.961], [2.707, 2.958, 10.631], [4.319, 6.958, 14.13], [5.612, 3.394, 6.554], [0.353, 2.418, 8.05], [10.269, 0.332, 6.557], [8.254, 7.881, 8.378], [7.156, 2.82, 10.318], [8.756, 3.938, 7.813], [3.432, 5.638, 8.26], [9.342, 2.672, 8.644], [9.538, 2.602, 10.254], [0.537, 6.644, 12.664], [7.938, 0.499, 11.356], [4.823, 6.067, 12.87], [5.041, 4.07, 10.684], [4.81, 1.613, 9.987], [1.647, 6.662, 10.178], [0.407, 1.832, 6.512], [3.043, 1.366, 8.23], [9.001, 9.326, 8.36], [4.945, 4.82, 6.131], [0.233, 7.231, 5.462], [1.207, 8.885, 11.644], [9.237, 6.753, 5.9], [4.031, 7.711, 9.488], [8.638, 3.799, 6.186], [2.546, 6.866, 8.885], [3.883, 5.871, 6.706], [1.753, 7.31, 5.988], [0.583, 7.428, 11.209], [0.346, 1.69, 16.582], [2.349, 0.347, 10.394], [9.83, 2.774, 5.685], [2.514, 5.866, 5.81], [5.71, 3.415, 8.158], [7.394, 8.915, 12.916], [8.29, 2.098, 11.238], [7.04, 8.724, 5.984], [3.993, 2.476, 12.838], [0.885, 0.821, 12.6], [8.46, 1.379, 8.166], [5.688, 2.949, 9.695], [5.814, 9.334, 10.742], [4.424, 7.41, 6.73], [5.514, 7.81, 10.205], [5.634, 8.903, 5.18], [3.821, 3.624, 11.652], [6.722, 9.979, 11.94], [9.16, 6.843, 7.523], [8.917, 5.226, 5.473], [3.177, 1.579, 9.795], [7.113, 7.349, 9.671], [3.354, 1.25, 6.662], [6.888, 8.104, 7.506], [9.659, 7.411, 10.518], [7.098, 3.296, 5.889], [4.581, 2.198, 6.15], [8.854, 0.055, 7.316], [8.572, 2.759, 12.652], [5.806, 0.565, 12.793], [1.863, 7.658, 7.607], [5.389, 6.847, 11.553], [3.531, 5.002, 12.483], [4.302, 0.884, 13.294], [8.114, 7.74, 5.238], [9.124, 1.471, 23.805], [6.851, 1.499, 18.393], [7.976, 4.985, 20.187], [6.315, 1.468, 23.856], [9.125, 4.973, 23.803], [8.014, 8.505, 20.245], [1.385, 3.22, 22.044], [3.88, 8.469, 23.806], [8.085, 10.264, 18.165], [3.365, 3.196, 17.786], [0.066, 8.585, 17.048], [10.419, 10.218, 23.432], [4.123, 0.803, 14.882], [3.927, 3.368, 19.733], [3.875, 1.476, 23.801], [9.155, 5.443, 14.402], [7.752, 1.47, 22.332], [6.235, 4.98, 16.62], [3.916, 6.719, 21.847], [1.482, 8.033, 15.796], [9.131, 8.471, 23.806], [1.853, 1.935, 15.938], [3.153, 6.647, 17.716], [3.872, 4.973, 23.807], [6.314, 4.969, 23.857], [3.91, 3.226, 21.846], [6.71, 4.808, 18.538], [5.169, 6.72, 23.432], [6.686, 8.713, 18.602], [2.504, 4.971, 22.33], [9.493, 3.082, 19.654], [9.25, 6.679, 19.548], [3.644, 6.747, 19.659], [6.635, 3.22, 22.043], [10.422, 6.72, 23.428], [5.664, 0.07, 19.173], [0.156, 2.816, 17.762], [5.018, 8.219, 19.557], [7.997, 1.491, 20.196], [9.161, 3.219, 21.849], [0.234, 6.557, 14.651], [3.677, 1.417, 16.757], [7.752, 4.97, 22.332], [3.798, 10.079, 19.724], [9.164, 10.218, 21.848], [1.066, 4.97, 23.854], [3.304, 10.23, 17.697], [9.403, 10.302, 19.79], [1.065, 1.469, 23.86], [6.321, 8.471, 23.858], [6.638, 10.219, 22.04], [5.165, 3.22, 23.43], [5.8, 2.961, 19.306], [5.041, 5.297, 19.489], [6.64, 6.721, 22.046], [5.172, 10.218, 23.43], [1.388, 10.22, 22.044], [3.915, 10.217, 21.849], [10.322, 8.599, 19.139], [9.165, 6.721, 21.846], [8.072, 3.197, 18.094], [2.508, 8.471, 22.332], [2.501, 1.47, 22.333], [3.128, 1.478, 20.119], [2.611, 4.944, 20.136], [1.391, 6.722, 22.038], [10.394, 4.92, 19.597], [10.415, 3.219, 23.432], [0.035, 1.385, 19.914], [7.757, 8.47, 22.333], [1.072, 8.468, 23.855], [2.592, 8.493, 20.208], [3.298, 10.266, 12.682], [10.225, 6.616, 17.596], [1.428, 5.129, 15.308], [3.745, 8.319, 16.092], [6.024, 5.141, 13.434], [5.898, 8.587, 16.789], [8.09, 5.763, 11.672], [0.668, 3.206, 13.478], [7.164, 7.075, 15.203], [7.584, 6.792, 18.338], [1.316, 4.898, 17.742], [0.204, 0.116, 17.035], [9.798, 1.942, 15.356], [5.688, 1.815, 16.776], [4.071, 4.502, 15.44], [9.443, 10.261, 13.806], [7.618, 3.319, 15.116]]}, "structure_after_r2SCAN": {"cell_angstrom": [10.5, 10.5, 29.0], "elements": "Si O Si O O O O O O Si O O Si O O O Si O O O Si O O O Si O O O O O Si O Si Si Si Si Si Si O O O O O Si Si O O O Si O O Si O Si Si O O Si O Si O O O O Si O O O O O Si O O Hf O O O O O O O O Hf Hf O Hf O O Hf O O O O O O O O O Hf Hf Hf Hf Hf Hf Hf O Hf O O O O O Hf Hf Hf Hf O O O Hf O O O Hf O O O Hf O O O O O Hf Hf O O O O Hf O Hf O O O O O La O O Ba Ba Ba O La O O O Ba Ba Ba", "tags": "00101001100001000111111100000101000011100011011011010110011001000110111021122122111211212121211222121211122111121121221122221122221212211212122111111111111111111", "positions_angstrom": [[4.132, 8.754, 5.842], [2.688, 8.373, 5.14], [1.594, 10.283, 11.677], [7.721, 10.191, 6.204], [9.164, 8.277, 15.148], [3.812, 10.216, 6.45], [1.936, 1.716, 5.961], [2.568, 2.926, 10.593], [4.037, 7.016, 13.925], [5.612, 3.394, 6.554], [0.353, 2.418, 8.05], [10.269, 0.332, 6.557], [8.254, 7.881, 8.378], [7.063, 2.854, 10.258], [8.756, 3.938, 7.813], [3.432, 5.638, 8.26], [9.342, 2.672, 8.644], [9.466, 2.583, 10.256], [-0.02, 6.67, 12.247], [7.72, 0.495, 11.24], [4.569, 6.057, 12.742], [4.911, 4.026, 10.683], [4.706, 1.597, 10.018], [1.444, 6.612, 10.02], [0.407, 1.832, 6.512], [3.043, 1.366, 8.23], [9.001, 9.326, 8.36], [4.945, 4.82, 6.131], [0.233, 7.231, 5.462], [0.887, 8.87, 11.305], [9.237, 6.753, 5.9], [3.856, 7.765, 9.458], [8.638, 3.799, 6.186], [2.546, 6.866, 8.885], [3.883, 5.871, 6.706], [1.753, 7.31, 5.988], [0.243, 7.448, 10.819], [0.11, 1.84, 16.269], [2.122, 0.368, 10.261], [9.83, 2.774, 5.685], [2.514, 5.866, 5.81], [5.71, 3.415, 8.158], [7.227, 8.843, 12.709], [8.154, 2.07, 11.161], [7.04, 8.724, 5.984], [3.81, 2.371, 12.793], [0.613, 0.734, 12.481], [8.46, 1.379, 8.166], [5.585, 2.932, 9.686], [5.606, 9.353, 10.604], [4.424, 7.41, 6.73], [5.361, 7.805, 10.135], [5.634, 8.903, 5.18], [3.68, 3.556, 11.633], [6.528, 9.943, 11.802], [9.16, 6.843, 7.523], [8.917, 5.226, 5.473], [3.062, 1.55, 9.789], [6.868, 7.303, 9.625], [3.354, 1.25, 6.662], [6.888, 8.104, 7.506], [9.366, 7.441, 9.977], [7.098, 3.296, 5.889], [4.581, 2.198, 6.15], [8.854, 0.055, 7.316], [8.388, 2.69, 12.591], [5.574, 0.432, 12.733], [1.863, 7.658, 7.607], [5.146, 6.83, 11.448], [3.306, 4.942, 12.403], [4.044, 0.739, 13.172], [8.114, 7.74, 5.238], [8.808, 1.602, 23.476], [6.537, 1.634, 18.052], [7.673, 5.125, 19.873], [5.999, 1.6, 23.526], [8.809, 5.104, 23.474], [7.702, 8.651, 19.911], [1.069, 3.351, 21.715], [3.564, 8.601, 23.477], [7.765, 10.398, 17.804], [3.028, 3.3, 17.508], [-0.199, 8.699, 16.737], [10.103, 10.349, 23.103], [3.786, 0.529, 14.741], [3.614, 3.506, 19.428], [3.559, 1.607, 23.472], [8.802, 5.57, 14.14], [7.436, 1.602, 22.003], [5.943, 5.112, 16.368], [3.6, 6.85, 21.517], [1.169, 8.1, 15.438], [8.815, 8.603, 23.477], [1.616, 2.071, 15.599], [2.863, 6.759, 17.382], [3.556, 5.105, 23.478], [5.998, 5.1, 23.528], [3.594, 3.358, 21.517], [6.406, 4.925, 18.268], [4.853, 6.851, 23.103], [6.357, 8.852, 18.285], [2.188, 5.102, 22.001], [9.19, 3.196, 19.34], [8.931, 6.822, 19.228], [3.348, 6.883, 19.322], [6.319, 3.352, 21.714], [10.106, 6.851, 23.099], [5.321, 0.218, 18.791], [-0.087, 2.912, 17.483], [4.717, 8.367, 19.281], [7.667, 1.616, 19.851], [8.845, 3.35, 21.52], [-0.118, 6.677, 14.301], [3.367, 1.512, 16.504], [7.436, 5.102, 22.003], [3.477, 10.2, 19.419], [8.848, 10.35, 21.519], [0.75, 5.102, 23.524], [2.916, 10.346, 17.422], [9.065, 10.426, 19.468], [0.749, 1.6, 23.53], [6.005, 8.603, 23.529], [6.322, 10.35, 21.711], [4.848, 3.352, 23.101], [5.482, 3.082, 18.967], [4.734, 5.417, 19.198], [6.324, 6.853, 21.716], [4.856, 10.35, 23.101], [1.072, 10.352, 21.715], [3.599, 10.348, 21.52], [10.014, 8.756, 18.817], [8.849, 6.853, 21.517], [7.776, 3.32, 17.767], [2.191, 8.603, 22.003], [2.185, 1.602, 22.004], [2.816, 1.606, 19.807], [2.294, 5.089, 19.794], [1.075, 6.853, 21.709], [10.067, 5.042, 19.283], [10.099, 3.35, 23.103], [-0.292, 1.494, 19.61], [7.441, 8.602, 22.004], [0.756, 8.6, 23.526], [2.274, 8.61, 19.876], [3.034, 10.166, 12.483], [9.911, 6.756, 17.321], [1.049, 5.25, 14.959], [3.42, 8.548, 15.705], [5.765, 5.145, 13.318], [5.555, 8.728, 16.488], [7.83, 5.797, 11.568], [0.459, 3.262, 13.178], [6.856, 7.173, 14.997], [7.266, 6.933, 18.024], [0.99, 5.047, 17.456], [-0.078, 0.24, 16.619], [9.566, 2.165, 15.078], [5.352, 1.968, 16.415], [3.728, 4.706, 15.363], [9.082, 10.462, 13.771], [7.327, 3.453, 14.907]]}, "run_times": ["melt and quench of 2 cells with the learned potential PET-MAD, 64 runs (161 atoms): 2,527 to 5,559 s each on 4 vCPUs (AMD EPYC, Intel Xeon).", "r²SCAN relaxation, 128 runs (161 atoms): 138 to 1,475 s each on 16 vCPUs (AMD EPYC, Intel Xeon).", "HSE06 single point, 4 runs (161 atoms): 414 to 770 s each on 16 vCPUs (AMD EPYC, Intel Xeon)."]}